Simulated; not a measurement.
{"formula": "Y3Ir2AuIn3", "space_group": "P-62m", "property": "optical response and colour of a metal", "method": {"name": "r²SCAN", "program": "dft", "known_error": "In our tests on 21 metals, its reflectance near 633 nm missed the measured one by 4 percentage points in the median, but by 19 to 28 in copper, TiN and AuAl₂, and in an earlier test by 38 in VN."}, "notes": ["The spectrum is that of independent particles, without local fields or spin–orbit coupling. The free electrons' damping isn't calculated, but taken as 0.1 eV. The transitions between bands are smeared by 0.1 eV, and their lifetimes, which would smooth peaks and dips, are left out.", "A reflectance is a flat surface's at normal incidence, and the colour is that of its mirror reflection in daylight. They and ε are means over polarisations. The film is free-standing and has that mean ε, and the sunlight is AM1.5G. The sphere is far smaller than the wavelength, and a value for a range is a mean over photon energy.", "The lowest plasmon is taken as the first energy at which ε₁ rises through zero with an ε₂ under 2, or under 5 if that zero is sharp. The strongest peak of energy loss can lie far higher. Over 8 eV ε₁ often grazes zero, so the plasmon can be many eV wide, and another zero could have counted. Its energy hasn't been tested against measurement."], "structure": {"cell": {"a": 7.635, "c": 3.867}, "sites": [["Y", "3f", 0.4092, 0, 0], ["Ir", "2d", "1/3", "2/3", 0.5], ["Au", "1a", 0, 0, 0], ["In", "3g", 0.7315, 0, 0.5]], "relaxed_in": "r²SCAN", "starting_structure": "a calculated one from the Open Quantum Materials Database"}, "values": {"unscreened_plasma_energy_of_free_electrons_eV": 3.98, "least_unscreened_plasma_energy_over_polarisations_eV": 3.21, "polarisation_of_plasmon_and_onset": "along c", "lowest_plasmon_eV": 12.48, "interband_onset_eV": null, "reflectance_percent": {"450 nm": 51, "550 nm": 51, "633 nm": 50, "650 nm": 51}, "permittivity_at_633_nm": {"ε1": 0.7, "ε2": 17}, "interband_ε2": {"0.5 eV": 42, "0.75 eV": 27, "1 eV": 30, "1.25 eV": 25, "1.5 eV": 25, "2 eV": 17, "3 eV": 14, "5 eV": 6.8}, "colour_CIELAB": {"L*": 77, "a*": 0, "b*": 0, "C*": 0}, "sunlight_absorbed_by_an_opaque_piece_percent": 43, "daylight_through_a_10_nm_film_percent": 25, "width_of_hyperbolic_range_eV": 0.0, "absorption_of_a_small_sphere_in_water_um2_per_um3": {"400 to 700 nm": 16, "700 to 1350 nm": 5.7}, "mean_interband_ε2_from_800_to_2500_nm": 28}, "ground_state": {"method": "r²SCAN", "program": "dft", "energy_above_hull_meV_per_atom": 23, "magnetic_order": "none"}, "notes_on_the_results": {"notes": ["The free electrons' plasma energy is 3.98 eV (3.2 across c and 5.2 along c). The plasmon is given for light polarised along c, where the crystal conducts best. That polarisation's ε₁ first rises through zero at 1.85 eV, but with an ε₂ of 14 that is too damped to count as a plasmon. The lowest zero that is sharp, or has little loss, is the plasmon at 12.48 eV.", "For light polarised along c, the ε₂ of the transitions between bands is already over 1 at 0.3 eV, the lowest energy that is looked at, so no onset is given. A clear window, in which it stays under 1 just above the plasmon, is looked for only where the plasmon lies under 5 eV.", "At 633 nm, by axis, ε is −0.35 + 18i across c and 2.8 + 15i along c. Depending on the polarisation, it reflects 52% across c and 46% along c, a contrast of 7 points by the unrounded values.", "The absorption of a small sphere of it in water has no strong, clear peak between 0.5 and 5 eV, but rises to 77 μm² per μm³ by 5 eV. The sphere's plasmon needs ε₁ near −3.5 and a small ε₂.", "From 2.40 eV to 2.86 eV, ε₁ is negative for one polarisation and positive for another, and that is the widest of several such stretches. But to count as hyperbolic it has to be larger in size than ε₂ in both, and no such range is 0.05 eV wide. Within that stretch it comes nearest at 2.60 eV, where ε is 0.81 + 16i across c and −2.0 + 16i along c."]}, "run_times": {"this_property": ["r²SCAN single point with independent-particle optics (9 atoms, 396 k-points, 146 bands, k·p interpolation between the k-points): 94 s on 4 vCPUs (AMD EPYC)."]}}